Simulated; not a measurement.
{"material": "amorphous Ti₈₄Si₉Nb₇ oxide", "family": "optical oxide films and glasses", "design": {"base": "Ti", "second": "Nb", "second_percent": 7, "third": "Si", "third_percent": 9, "fourth": null, "fourth_percent": 0}, "nominal_atomic_percent": {"Nb": 2.31, "O": 67.05, "Si": 2.97, "Ti": 27.68}, "method": "One cell of this glass, which learned potentials quenched from the melt and DFT then relaxed. One cell's values scatter about the glass's. Springs kept the hot anions from pairing. So fast a quench leaves more disorder than a real glass has, and the composition may really crystallise or unmix. VASP then calculated the cells in r²SCAN+rVV10 at one k-point, without spin. A cell counts as relaxed if no force is over 0.15 eV/Å. A learned potential proposes how the ions follow a strain or a field, and directions in which it slides are pinned. That can leave one cell's modulus a fifth too high. The moduli are Voigt's averages, an upper bound. Neighbours are counted within 1.32 times the cation's usual distance to its three nearest anions, and their means are over the cations. The mean bond length averages each kind of bond's median. The formation energy is from the elements' crystals and molecules, whose runs had their own cutoff and k-meshes, with no correction. The electrons' responses are plain r²SCAN's. The spectrum is of independent electrons on a finer mesh, with the empty bands raised by HSE06's shift. Tauc's line is fitted where α is 30,000 to 200,000 per cm, and no gap is given where it ends well below the cells' lowest transitions. The index is at 633 nm, from ε∞ in a finite field, with that spectrum's dispersion.", "check_against_measurements": {"summary": "Against measurements on dense films and bulk glasses of oxides and oxynitrides, this method's mean error, and its root-mean-square error in a change, were: density 1% low and 5% (45 cases); Young's modulus 18% low and 21% (29 cases); index 1% high and 3% (34 cases); dielectric constant κ 3% low and 37% (76 cases); Tauc gap 13% low and 23% (31 cases, and 1 with no value). Over amorphous materials of all sorts, they were 1% high and 2% for 50 bond lengths, and 1% high and 13% for 53 coordination numbers. No formation energy or thermal conductivity was compared.", "properties": {"density": {"bar": "met", "least_change_taken_as_resolved": "12%"}, "Young's modulus": {"bar": "missed, with an error in a change of 21% (23% among films), against a bar of 11% and 64% for predicting no change", "least_change_taken_as_resolved": "26%"}, "refractive index": {"bar": "missed, with an error in a change of 4.1% among films, against a bar of 3.5% and 19% for predicting no change", "least_change_taken_as_resolved": "7%"}, "dielectric constant κ": {"bar": "missed, with an error in a change of 37% (45% among films), against a bar of 15% and 90% for predicting no change", "least_change_taken_as_resolved": "57%"}, "Tauc gap": {"bar": "missed, with an error in a change of 23%, against a bar of 9% and 39% for predicting no change", "least_change_taken_as_resolved": "26%"}, "mean bond length": {"bar": "missed, with an error in a change of 2.7% among films, against a bar of 2% and 22% for predicting no change", "least_change_taken_as_resolved": "4%"}, "mean coordination number": {"bar": "missed, with an error in a change of 13% (15% among films), against a bar of 10% and 69% for predicting no change", "least_change_taken_as_resolved": "17%"}}}, "atoms_in_the_cell": {"Nb": 2, "O": 67, "Si": 3, "Ti": 28}, "density_g_per_cm3": 3.788, "youngs_modulus_gpa": 112.243, "mean_coordination": 5.364, "mean_bond_length_angstrom": 1.91, "formation_energy_ev_per_atom": -3.224, "static_dielectric_constant": 24.536, "refractive_index": 2.308, "tauc_gap_ev": 4.018, "bulk_modulus_gpa": 94.687, "shear_modulus_gpa": 43.09, "electronic_dielectric_constant": 5.021, "hse06_gap_between_levels_at_gamma_ev": 4.042, "failures": [], "structure_from_the_learned_potential": {"cubic_cell_side_angstrom": 10.539, "positions_angstrom": {"Nb": [[8.021, 6.347, 0.393], [9.454, 5.065, 5.138]], "O": [[4.766, 0.771, 7.231], [4.551, 6.871, 8.631], [4.075, 4.38, 10.355], [0.144, 5.445, 6.628], [9.433, 5.251, 0.69], [1.203, 5.732, 1.776], [8.333, 8.471, 4.121], [9.722, 0.109, 3.179], [6.407, 5.244, 7.475], [2.967, 6.875, 3.464], [9.433, 4.661, 3.276], [6.396, 3.976, 3.806], [6.672, 10.028, 5.609], [9.199, 9.848, 8.614], [0.152, 6.678, 4.475], [0.002, 2.105, 8.354], [4.788, 5.586, 5.283], [5.91, 3.079, 6.316], [8.722, 7.327, 9.336], [5.387, 1.323, 4.17], [3.728, 4.777, 7.677], [6.085, 0.572, 10.506], [1.523, 4.427, 3.85], [10.178, 8.022, 1.994], [2.084, 0.09, 7.265], [5.514, 8.029, 3.963], [7.601, 8.052, 1.273], [1.969, 3.202, 6.748], [2.133, 6.763, 7.981], [8.306, 2.155, 9.407], [8.203, 3.937, 6.135], [9.846, 0.494, 6.112], [6.861, 5.364, 1.627], [8.723, 4.476, 8.617], [4.318, 4.913, 2.438], [10.491, 8.022, 7.292], [7.902, 1.7, 4.36], [7.006, 10.275, 2.37], [0.927, 8.912, 4.977], [1.074, 4.478, 9.209], [5.56, 7.66, 6.621], [2.439, 5.808, 5.773], [2.945, 8.215, 6.191], [1.881, 1.126, 4.665], [10.238, 2.929, 0.628], [7.832, 6.079, 5.105], [5.863, 2.843, 1.623], [0.091, 2.338, 2.957], [3.594, 9.959, 4.158], [10.271, 3.07, 5.278], [3.044, 1.635, 9.822], [7.611, 1.526, 7.194], [1.218, 0.731, 0.941], [9.522, 10.144, 0.809], [1.988, 8.752, 2.208], [3.615, 9.38, 9.208], [7.876, 8.048, 7.113], [4.738, 8.851, 1.446], [8.092, 1.916, 1.528], [1.167, 8.538, 10.0], [3.525, 1.295, 1.938], [6.038, 3.247, 9.183], [3.101, 6.756, 0.349], [6.525, 6.008, 9.779], [2.094, 3.337, 1.237], [3.476, 3.112, 4.361], [6.338, 8.702, 9.481]], "Si": [[2.477, 1.799, 0.779], [9.152, 8.314, 8.108], [5.878, 4.329, 2.331]], "Ti": [[2.249, 9.889, 5.571], [3.61, 1.347, 3.712], [9.289, 0.909, 7.814], [1.758, 4.814, 7.593], [6.09, 1.216, 6.103], [6.491, 7.349, 8.319], [3.402, 0.437, 8.432], [6.858, 8.332, 5.296], [3.016, 5.065, 1.023], [1.082, 7.309, 6.093], [9.896, 1.294, 1.542], [6.238, 9.37, 0.654], [10.041, 3.509, 9.405], [9.679, 1.394, 4.568], [6.837, 1.494, 2.926], [6.476, 4.697, 5.524], [0.72, 9.335, 0.947], [1.069, 7.206, 2.91], [7.443, 3.409, 7.849], [6.842, 2.145, 10.527], [5.057, 4.894, 8.894], [1.586, 2.938, 5.049], [2.785, 7.756, 9.435], [3.949, 6.675, 6.771], [3.29, 5.11, 4.225], [8.671, 9.146, 2.568], [0.165, 4.125, 2.098], [4.03, 8.453, 3.101]]}}, "structure_relaxed_by_dft": {"cubic_cell_side_angstrom": 10.554, "positions_angstrom": {"Nb": [[8.01, 6.383, 0.423], [9.484, 5.056, 5.145]], "O": [[4.717, 0.775, 7.18], [4.562, 6.858, 8.646], [4.097, 4.415, 10.399], [0.151, 5.429, 6.652], [9.409, 5.28, 0.727], [1.195, 5.781, 1.805], [8.353, 8.495, 4.147], [9.755, 0.126, 3.187], [6.404, 5.25, 7.476], [2.976, 6.889, 3.474], [9.425, 4.643, 3.282], [6.389, 3.97, 3.805], [6.661, 10.028, 5.631], [9.21, 9.853, 8.633], [0.135, 6.663, 4.509], [0.021, 2.066, 8.348], [4.775, 5.578, 5.29], [5.932, 3.076, 6.312], [8.759, 7.325, 9.371], [5.397, 1.327, 4.171], [3.727, 4.777, 7.697], [6.128, 0.578, 10.521], [1.507, 4.437, 3.859], [10.186, 8.058, 2.023], [2.054, 0.072, 7.258], [5.539, 8.023, 3.972], [7.621, 8.114, 1.286], [1.955, 3.196, 6.736], [2.116, 6.762, 7.995], [8.349, 2.146, 9.427], [8.209, 3.94, 6.134], [9.837, 0.487, 6.108], [6.834, 5.451, 1.675], [8.77, 4.451, 8.592], [4.305, 4.928, 2.445], [10.5, 8.033, 7.294], [7.9, 1.712, 4.388], [7.023, 10.319, 2.387], [0.999, 8.848, 4.906], [1.082, 4.446, 9.22], [5.579, 7.646, 6.627], [2.438, 5.821, 5.786], [2.968, 8.229, 6.246], [1.898, 1.108, 4.672], [10.247, 2.956, 0.631], [7.833, 6.074, 5.12], [5.889, 2.89, 1.593], [0.108, 2.36, 2.963], [3.61, 9.956, 4.163], [10.276, 3.083, 5.284], [3.052, 1.637, 9.82], [7.604, 1.52, 7.221], [1.226, 0.757, 0.936], [9.538, 10.185, 0.83], [1.98, 8.785, 2.207], [3.63, 9.399, 9.18], [7.887, 8.043, 7.14], [4.739, 8.886, 1.456], [8.11, 1.938, 1.537], [1.172, 8.575, 10.007], [3.538, 1.331, 1.939], [6.077, 3.252, 9.192], [3.09, 6.79, 0.337], [6.565, 5.968, 9.785], [2.095, 3.365, 1.215], [3.463, 3.112, 4.348], [6.352, 8.661, 9.527]], "Si": [[2.491, 1.824, 0.767], [9.167, 8.31, 8.139], [5.871, 4.361, 2.333]], "Ti": [[2.275, 9.871, 5.571], [3.618, 1.34, 3.719], [9.291, 0.894, 7.817], [1.769, 4.801, 7.608], [6.089, 1.217, 6.097], [6.498, 7.319, 8.33], [3.376, 0.443, 8.408], [6.883, 8.33, 5.315], [3.0, 5.103, 1.026], [1.081, 7.295, 6.118], [9.93, 1.316, 1.55], [6.246, 9.389, 0.655], [10.065, 3.463, 9.398], [9.678, 1.407, 4.576], [6.853, 1.527, 2.929], [6.481, 4.714, 5.526], [0.727, 9.367, 0.951], [1.061, 7.267, 2.953], [7.468, 3.408, 7.838], [6.884, 2.153, 10.547], [5.069, 4.873, 8.921], [1.589, 2.926, 5.034], [2.783, 7.781, 9.425], [3.965, 6.669, 6.784], [3.279, 5.116, 4.23], [8.682, 9.184, 2.587], [0.152, 4.169, 2.095], [4.059, 8.449, 3.114]]}}, "run_times": ["melt and quench on the learned potential PET-MAD-S 1.6 (with VASP's single points, to correct its pressure), 6 runs (97 to 101 atoms): 8,359 to 9,121 s each on 4 vCPUs (AMD EPYC).", "r²SCAN+rVV10 relaxation in VASP, 6 runs (97 to 101 atoms): 606 to 5,311 s each on 16 vCPUs (AMD EPYC, Intel Xeon).", "r²SCAN response to a field in VASP, 4 runs (97 to 100 atoms): 1,933 to 2,240 s each on 16 vCPUs (AMD EPYC).", "r²SCAN+rVV10 force constants in VASP, 4 runs (97 to 100 atoms): 560 to 2,100 s each on 16 vCPUs (AMD EPYC, Intel Xeon).", "r²SCAN+rVV10 elastic constants in VASP, 6 runs (97 to 101 atoms): 1,659 to 3,658 s each on 16 vCPUs (AMD EPYC, Intel Xeon).", "HSE06 levels in VASP, 4 runs (97 to 100 atoms): 181 to 330 s each on 16 vCPUs (AMD EPYC, Intel Xeon).", "r²SCAN optical spectrum in VASP, 4 runs (97 to 100 atoms): 592 to 929 s each on 16 vCPUs (AMD EPYC, Intel Xeon)."]}